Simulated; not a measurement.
{"title": "Diffusion of Os through Ni₂Al₃, by Al vacancies", "series": ["Guests in Ni₂Al₃, on the Al site", "Os in intermetallic compounds, on a host atom's site"], "method": "Plane-wave PAW DFT in our DFT code, in a neutral periodic cell of the ideal crystal, of fixed size, at 0 K, with no zero-point energy or spin–orbit coupling. The learned potential PET-MAD-S 1.6 proposed starting structures, and gives none of the values. r²SCAN relaxed them with quicker settings: a 2×2×2 k-mesh, a smearing of 0.2 eV, coarser grids, larger cores for a host's late metals, and plane waves that fade out around 390 eV. r²SCAN's energies are single points at those structures, on a 6×6×6 mesh (interpolated from a coarser one) with that cutoff at 570 eV and a search for lower electronic and magnetic states, and are extrapolated from a smearing of 0.1 eV to none. PBEsol, RPBE and optB86b-vdW gave single points on the coarse mesh, with spin only where r²SCAN has moments and with those structures stretched to each one's own lattice, and take r²SCAN's correction for the mesh.", "search": "The potential found 38 forms and tried 125 paths between them. r²SCAN then made 25 relaxations, screened the saddles that could matter by single points, and made 15 climbing-image elastic bands, from bent starts. No saddle's vibrations were calculated. The search allows one vacancy, within 5.2 Å of the guest, and at most one host atom on a wrong site, so it leaves out clusters of vacancies. This is diffusion through the perfect lattice, while in a real film grain boundaries are often much faster.", "definitions": "The migration barrier is the highest saddle of the lowest path found on which the guest can travel without end, over the defect's lowest form. The pair has to travel as a whole, so the vacancy must also get round the guest, or leave it and come back. A binding energy is positive where the two attract. The activation energies are the highest saddle over the lone guest on its site, with and without the cost of making the vacancy, and hold at low temperature while few guests are paired. But where a vacancy costs less than the binding energy, most guests on these sites are paired in equilibrium, so the one with equilibrium vacancies counts from the pair, and equals the migration barrier. Clusters aren't allowed for. A guest that prefers another sort of site has to pay that difference too. A removed host atom goes to a reservoir at either of two limits. Each is where the host meets that pure element (face-centred cubic Ni; face-centred cubic Al) or, if that comes first, where the other element's vacancies cost nothing. Each method has its own limits, which are named as in r²SCAN. These are outer bounds, which ignore antisites, the host's other compounds and any that the guest would form. A relaxation volume is by how much the defect would swell the crystal at a fixed shape (which the bulk modulus also assumes), and directions are on the conventional cell's three axes.", "known_errors": "Against measurements, the main method's activation energies with equilibrium vacancies, taken at a pure element's chemical potential or midway between the two and not at these records' narrower limits, were 51% off on average (2.25 eV, and at worst 101% too high, for Mo in MoSi₂) for 10 cases in TiC, ZrC, NbC, NiAl, MoSi₂, TiSi₂, CoSi₂ and TiN, and 9 were too high. That misses our mark for the values. The other functionals erred alike. The cell's size and the search's limits explain a part. The rest, which wasn't tested, is probably that real samples are off stoichiometry, and diffuse by clusters of defects or along boundaries. So diffusion in a real film may be many decades faster. The barrier wasn't checked apart from the other terms. In tests, a final mesh 1.6 times as dense moved 9 barriers by 0.01 eV on average (0.4% of their size, and 0.03 eV at most), and 21 vacancies' formation energies by 0.03 eV on average (1.4% of their size, and 0.13 eV at most). Cells of twice the size moved 14 barriers by 0.09 eV on average (3.0% of their size, and 0.39 eV at most), and 12 vacancies' formation energies by 0.07 eV on average (2.3% of their size, and 0.29 eV at most). VASP in our DFT code's place moved 7 barriers by 0.01 eV on average (0.3% of their size, and 0.02 eV at most), and 4 vacancies' formation energies by 0.01 eV on average (0.3% of their size, and 0.02 eV at most). The search can miss a lower path or form. Of 53 routes that a test searched again, twice as hard and with other potentials, 4 ended with a saddle or a resting form over 0.1 eV lower, and 2 with one that much higher, by up to 23% of the barrier. Binding energies are less sure in proportion. The denser mesh moved 7 of them by 0.03 eV on average (9% of their size, and 0.06 eV at most), and the larger cells moved 10 by 0.04 eV (10%, and 0.14 eV at most).", "doubts": ["Some of these results are doubtful; see the notes after them."], "host": {"name": "Ni₂Al₃", "structure": "Ni₂Al₃ type", "space_group": "P-3m1 (164)", "r²SCAN lattice constants, Å": [4.005, 4.005, 4.869], "r²SCAN bulk modulus, GPa": 145, "supercell": "90 sites, at least 11.96 Å from their images", "formation energy, eV per atom": {"r²SCAN": -0.64, "PBEsol": -0.62, "RPBE": -0.6, "optB86b-vdW": -0.62}, "r²SCAN mean Bader charges, e": {"Ni": -2.75, "Al": 1.83}, "r²SCAN chemical potentials, in eV from the pure elements'": {"Ni-rich": {"Ni": 0.0, "Al": -1.07}, "Al-rich": {"Ni": -1.6, "Al": 0.0}}}, "values": {"migration barrier, eV": {"r²SCAN": 1.48, "PBEsol": 1.54, "RPBE": 1.34, "optB86b-vdW": 1.42}, "vacancy's formation energy, eV": {"against pure Al": {"r²SCAN": 3.22, "PBEsol": 3.15, "RPBE": 2.77, "optB86b-vdW": 2.96}, "Ni-rich": {"r²SCAN": 2.15, "PBEsol": 2.12, "RPBE": 1.78, "optB86b-vdW": 1.93}, "Al-rich": {"r²SCAN": 3.22, "PBEsol": 3.15, "RPBE": 2.77, "optB86b-vdW": 2.96}}, "activation energy with equilibrium vacancies, eV": {"Ni-rich": {"r²SCAN": 3.35, "PBEsol": 3.25, "RPBE": 2.89, "optB86b-vdW": 3.03}, "Al-rich": {"r²SCAN": 4.41, "PBEsol": 4.28, "RPBE": 3.88, "optB86b-vdW": 4.06}}, "binding energy of the lowest pair, eV": {"r²SCAN": 0.28, "PBEsol": 0.41, "RPBE": 0.23, "optB86b-vdW": 0.32}, "activation energy at a fixed concentration of vacancies, eV": {"r²SCAN": 1.19, "PBEsol": 1.13, "RPBE": 1.11, "optB86b-vdW": 1.1}, "the path's highest hop that moves the guest": {"in which": "the guest moves 2.31 Å", "its top over the lowest pair, eV": {"r²SCAN": 1.48, "PBEsol": 1.54, "RPBE": 1.34, "optB86b-vdW": 1.42}}, "directions": "That barrier is for travel within the (0 0 1) plane or any equivalent. A vacancy that goes further than 5.2 Å from the guest wasn't tried, and might open more directions at that barrier.", "migration barrier in all three dimensions (an upper bound), eV": {"r²SCAN": 1.57, "PBEsol": 1.61, "RPBE": 1.43, "optB86b-vdW": 1.49}, "agreement": "r²SCAN, PBEsol, RPBE and optB86b-vdW put the migration barrier from 1.34 to 1.54 eV, a spread of 14% of r²SCAN's value."}, "rates": {"about": "Each is log₁₀ of a rate in s⁻¹, as ν exp(−E/kT) with that functional's energy. ν is 2.4 THz, the frequency in a sine-shaped well of the limiting hop's r²SCAN height, length and mass. That leaves out the entropy and the number of equivalent hops, which can add two or more decades, and an error of 0.1 eV is 0.75 decades at 400 °C.", "one pair's passages over the highest saddle": {"100 °C": {"r²SCAN": -7.6, "PBEsol": -8.4, "RPBE": -5.6, "optB86b-vdW": -6.7}, "400 °C": {"r²SCAN": 1.3, "PBEsol": 0.9, "RPBE": 2.4, "optB86b-vdW": 1.8}, "800 °C": {"r²SCAN": 5.5, "PBEsol": 5.2, "RPBE": 6.1, "optB86b-vdW": 5.7}}}, "the lowest form, in r²SCAN": {"form": "The guest is on a site of Al, 0.14 Å from its centre. Empty or shared site: Ni (2.3 Å from the guest). An atom of Ni (4.0 Å from the guest) stands on a site of Al.", "guest's nearest atoms' distances, Å": {"Ni": [2.43, 2.46, 2.47, 2.51], "Al": [2.73, 2.74, 2.75, 2.75, 2.76, 2.76]}, "guest's Bader charge, e": -1.29, "guest's Bader volume, Å³": 24.7, "guest's moment, μB": 0.0, "relaxation volume, Å³": -8.0, "atoms around the guest (x y z from it, Å)": "Ni 0.00 -2.29 -0.81; Ni -1.99 1.16 -0.87; Ni 2.00 1.16 -0.86; Ni 0.00 0.02 2.51; Al 0.00 2.30 -1.48; Al 0.00 -2.24 1.58; Al -1.96 1.15 1.56; Al 1.96 1.15 1.56; Al 1.87 -1.11 -1.71; Al -1.86 -1.11 -1.71"}, "the highest saddle, in r²SCAN": {"on a hop in which": "the guest moves 2.31 Å", "guest's nearest atoms' distances, Å": {"Ni": [2.36, 2.36, 2.52, 2.52], "Al": [2.53, 2.53]}, "guest's Bader charge, e": -1.17, "guest's Bader volume, Å³": 24.6, "guest's moment, μB": 0.0, "relaxation volume, Å³": -4.8, "atoms around the guest (x y z from it, Å)": "Ni -2.08 0.21 -1.11; Ni 2.08 0.21 -1.11; Ni 0.00 -0.81 -2.39; Ni 0.00 -0.92 2.35; Al 2.09 0.19 1.42; Al -2.09 0.19 1.42; Al 1.87 2.45 -0.06; Al -1.87 2.45 -0.06; Al 0.00 1.38 3.02; Al 1.98 -2.09 -1.70; Al -1.98 -2.09 -1.70; Al 0.00 -3.11 1.30; Ni 0.00 -3.29 -1.08"}, "path": {"about": "Energies here are r²SCAN's with the quicker settings, over form A, which is the lowest with the final ones. These hops can be repeated without end, and each round advances the guest by 3.47 Å along [1 -1 0] on average.", "forms": {"A": {"energy, eV": 0.0, "form": "The guest is on a site of Al, 0.14 Å from its centre. Empty or shared site: Ni (2.3 Å from the guest). An atom of Ni (4.0 Å from the guest) stands on a site of Al."}, "B": {"energy, eV": 0.27, "form": "The guest is on a site of Al, 0.03 Å from its centre. Empty site: Al (4.1 Å from the guest)."}, "C": {"energy, eV": 0.24, "form": "The guest is on a site of Al, 0.01 Å from its centre. Empty site: Al (2.9 Å from the guest)."}, "D": {"energy, eV": 0.33, "form": "The guest lies off the sites, 2.25 Å from the nearest. Empty sites: Al (2.2 Å from the guest), Al (2.3 Å from the guest)."}, "E": {"energy, eV": 0.16, "form": "The guest lies off the sites, 2.34 Å from the nearest. Empty sites: Al (2.3 Å from the guest), Al (2.4 Å from the guest)."}}, "hops": [{"from": "A", "to": "B", "in which": "an atom of Ni moves 2.52 Å", "top, eV": 0.98}, {"from": "B", "to": "C", "in which": "an atom of Al moves 2.81 Å", "top, eV": 1.32}, {"from": "C", "to": "D", "in which": "the guest moves 2.31 Å", "top, eV": 1.49}, {"from": "D", "to": "E", "in which": "an atom of Al moves 2.65 Å", "top, eV": 1.13}, {"from": "E", "to": "D", "in which": "an atom of Al moves 2.65 Å", "top, eV": 1.13}, {"from": "D", "to": "C", "in which": "the guest moves 2.31 Å", "top, eV": 1.49}, {"from": "C", "to": "B", "in which": "an atom of Al moves 2.81 Å", "top, eV": 1.32}, {"from": "B", "to": "A", "in which": "an atom of Ni moves 2.52 Å", "top, eV": 0.98}]}, "notes_on_the_results": {"doubts": ["The host's atoms are arranged otherwise in the lowest pair than round the lone vacancy. The other methods take r²SCAN's choice for each, which may itself make their binding energies differ."]}, "run_times": ["r²SCAN relaxation of the perfect supercell, in our DFT code (90 atoms): 26 s on 16 vCPUs (AMD EPYC).", "r²SCAN single points at the full cutoff, on the fine mesh with a search for lower electronic states, and on the coarse mesh, in our DFT code, 8 runs (89 to 90 atoms): 25 to 56 s each on one H100.", "single points in PBEsol, RPBE, optB86b-vdW, in our DFT code, 4 runs (89 to 90 atoms): 10 to 34 s each on one H100.", "relaxations of a reference crystal or molecule in each functional, in our DFT code, 8 runs (1 to 5 atoms): 6 to 53 s each on 8 vCPUs (AMD EPYC, AMD EPYC 9755).", "a search for forms and paths with the learned potential PET-MAD-S 1.6, which only proposes structures (89 atoms): 1,183 s on 8 vCPUs (Intel Xeon).", "a stretch of the search for the lowest path, which is many r²SCAN relaxations and elastic bands, in our DFT code (89 atoms): 424 s on one H100.", "a search for single sites' forms with the learned potential PET-MAD-S 1.6, which only proposes structures, 2 runs (89 to 90 atoms): 79 to 449 s each on 4 vCPUs (AMD EPYC, Intel Xeon).", "r²SCAN relaxations of one site, in our DFT code, 2 runs (89 to 90 atoms): 208 to 266 s each on 8 vCPUs (AMD EPYC, AMD EPYC 9755)."]}